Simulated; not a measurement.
{"formula": "FeCr2S4", "space_group": "Fd-3m", "property": "relaxed structure and ground state", "method": {"name": "HSEsol", "program": "dft", "in_general": "The crystal is relaxed with density functional theory in a plane-wave PAW code, using HSEsol, a hybrid of PBEsol with a quarter of exact exchange at short range, with spin. DFT starts from a learned potential's guess (PET-MAD or PET-OMat) where that lies near the starting structure, and from the starting structure too where the guess goes far. A few collinear magnetic orders are tried wherever a moment survives, and the relaxation keeps the starting symmetry unless such an order lowers it. All this is at 0 K, for perfectly ordered crystals, without zero-point energy, spin–orbit coupling, a Hubbard U or long-range dispersion forces. Here r²SCAN relaxes each crystal first and searches its magnetic orders. HSEsol then relaxes it again on a coarser k-mesh, and its energy is corrected to the usual mesh by the change that r²SCAN shows between the two. In HSE06, where we tested it, that leaves an error of about 2 meV per atom in an insulator, and up to 20 in a metal. Where both functionals give a crystal no moments and a gap of over 0.15 eV, and r²SCAN shows that the coarser mesh displaces its structure, that is corrected in the same way.", "caveats": ["HSEsol keeps HSE06's screening length, which HSE06's authors chose partly by its agreement with 13 solids' measured band gaps, and this crystal may have been among them."]}, "caution": "Some of these results are doubtful; see the notes after them.", "structure": {"origin_choice": 2, "cell": {"a": 9.931}, "sites": [["Fe", "8a", 0.125, 0.125, 0.125], ["Cr", "16d", 0.5, 0.5, 0.5], ["S", "32e", 0.2604, 0.2604, 0.2604]], "relaxed_in": "HSEsol", "starting_structure": "a measured one from the Crystallography Open Database", "before_relaxation": {"space_group": "Fd-3m", "origin_choice": 2, "cell": {"a": 9.998}, "sites": [["Fe", "8a", 0.125, 0.125, 0.125], ["Cr", "16d", 0.5, 0.5, 0.5], ["S", "32e", 0.258, 0.258, 0.258]]}}, "values": {"volume_Å3_per_atom": 17.49, "density_g_per_cm3": 3.91, "formation_energy_eV_per_atom": -1.034, "band_gap_eV": 1.59, "least_direct_gap_eV": 1.85, "magnetic_order": "ferrimagnetic", "net_spin_moment_μB_per_formula_unit": 2.0, "largest_atomic_spin_moment_μB": 3.4}, "measured": ["Measured at an unlisted temperature: a = 9.998 Å (Riedel et al., Journal of Solid State Chemistry, 1981; COD 9012149). The relaxed volume is 2.0% smaller. In the measured cell, the relaxed fractional coordinates put every atom within 0.05 Å of its measured place."], "notes_on_the_results": {"notes": ["Relaxed FeCr₂S₄: space group Fd-3m, 14 atoms in the primitive cell, 17.49 Å³ per atom, 3.91 g/cm³", "Neighbours: Fe has 4 S at 2.33 Å [FeS₄ tetrahedron]. Cr has 6 S at 2.38 Å [CrS₆ octahedron, angles 85 to 95°]. S has 1 Fe at 2.33 Å and 3 Cr at 2.38 Å. The shortest Cr–Cr distance is 3.51 Å.", "Formation energy: −1.034 eV per atom, from ferromagnetic bcc Fe (space group Im-3m), antiferromagnetic bcc Cr (space group Im-3m) and orthorhombic S₈ (space group Fddd).", "Magnetism: ferrimagnetic, with a net moment of 2.00 μB per formula unit (μ₀M = 0.190 T). Spins are parallel out to 3.51 Å, and opposed in all of the Cr–Fe pairs at 4.12 Å and in none of the Fe–Fe pairs at 4.30 Å. The moments within atomic spheres, whose radii are about 0.4 of each atom's shortest bond and so grow with it, are Fe −3.40, Cr 2.76, S −0.10 μB. r²SCAN searched the magnetic orders from 18 collinear starts. HSEsol ran two states with opposed spins, and at least the lowest was then relaxed in it, as were parallel spins. In HSEsol it lies 21 meV per Fe or Cr atom below them. In r²SCAN itself, the best order with opposed spins lies 53 meV per Fe or Cr atom below parallel spins.", "The d or f electrons can settle in several states. Started from orbitals that a U had ordered, they end 78 meV per atom lower than from the usual start, before HSEsol moves any atom, and that state is given. The U itself isn't in the result.", "r²SCAN had relaxed the crystal to 17.62 Å³ per atom.", "In our tests HSE06 gave gaps of over 1 eV to several magnetic chalcogenides of V to Ni that may really be metals. So this one's gap may be false too, and its energy and structure are less sure than usual.", "Band gap (HSEsol): 1.59 eV, from the top of the valence bands at Γ in the minority spin to the bottom of the conduction bands at X in the other. The least direct gap within one spin is 1.85 eV, at Γ. On this structure r²SCAN's gap is 0.33 eV, from a point near k = (0.73, 0.3, 0) to a point near k = (0.3, 0, 0), and its least direct gap within one spin is 0.42 eV. Here k is in the reciprocal axes of the conventional cell."], "on_the_method": {"caveats": ["In our tests HSE06 gave gaps of over 1 eV to several magnetic chalcogenides of V to Ni that may really be metals. So this one's gap may be false too, and its energy and structure are less sure than usual."]}}, "run_times": {"this_calculation": ["r²SCAN single point, 13 runs (14 atoms, spin-polarised): from 7 s (5×5×5 k-mesh, light settings) to 29 s (7×7×7 k-mesh) on 4 vCPUs (AMD EPYC), summing to 3.6 min.", "r²SCAN relaxation, 2 runs (14 atoms, 6×6×6 k-mesh, spin-polarised): 37 s (5 steps) and 76 s (4 steps) on 16 vCPUs.", "r²SCAN single point, 13 runs (14 atoms): from 7 s (5×5×5 k-mesh, light settings) to 34 s (4×4×4 k-mesh, spin-polarised) on 4 vCPUs (AMD EPYC), summing to 4.6 min.", "r²SCAN single point, 5 runs (spin-polarised): from 10 s to 79 s (both of those: 14 atoms, 7×7×7 k-mesh) on 16 vCPUs, summing to 3.0 min.", "r²SCAN relaxation, 2 runs (14 atoms, spin-polarised, 5 steps): 14 s (75 k-points) and 18 s (144 k-points) on 16 vCPUs (AMD EPYC).", "r²SCAN+U single point, 4 runs (14 atoms, 4×4×4 k-mesh, spin-polarised): 18 to 35 s each on 4 vCPUs (AMD EPYC), summing to 1.8 min.", "r²SCAN+U search for the lowest filling of the orbitals, 2 runs (14 atoms, 2×2×2 k-mesh, spin-polarised, light settings): 7 to 84 s each on 4 vCPUs (AMD EPYC).", "r²SCAN+U single point, 17 runs (spin-polarised): from 6 s (14 atoms, 32 k-points, light settings) to 52 s (28 atoms, 16 k-points, light settings) on 4 vCPUs (AMD EPYC), summing to 6.0 min.", "HSEsol single point, 8 runs (14 atoms, 4×4×4 k-mesh, spin-polarised): 85 s to 17 min each on 16 vCPUs, summing to 37 min.", "PBEsol+U single point, 9 runs (14 atoms, 2×2×2 k-mesh, spin-polarised): 8 to 62 s each on 4 vCPUs (AMD EPYC), summing to 3.0 min.", "PBEsol+U search for the lowest filling of the orbitals, 4 runs (14 atoms, 2×2×2 k-mesh, spin-polarised, light settings): 17 to 62 s each on 4 vCPUs (AMD EPYC), summing to 2.6 min.", "PBEsol+U single point, 10 runs (14 atoms, 2×2×2 k-mesh, spin-polarised): 6 to 36 s each on 4 vCPUs (AMD EPYC), summing to 2.0 min.", "HSEsol relaxation, 4 runs (14 atoms, 4×4×4 k-mesh, spin-polarised): from 5.5 min (5 steps) to 12 min (4 steps) on 16 vCPUs (AMD EPYC), summing to 35 min.", "r²SCAN single point with band energies, 2 runs (14 atoms, 7×7×7 k-mesh, spin-polarised): 21 s (bands at 17 k-points) and 41 s (bands at 61 k-points) on 16 vCPUs.", "HSEsol single point with band energies (14 atoms, 3×3×3 k-mesh, bands at 6 k-points, spin-polarised): 2.6 min on 16 vCPUs (AMD EPYC).", "Together these used 23 vCPU-hours."]}}